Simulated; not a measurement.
{"formula": "Mg3Cd", "space_group": "P6_3/mmc", "property": "sound and Debye temperature", "units": {"Debye temperature": "K", "longitudinal speed of sound": "km/s", "transverse speed of sound": "km/s"}, "notes": ["The starting structure is a calculated one from the Materials Project, with 8 atoms in the primitive cell.", "A method without structure_from relaxed the crystal itself. Its time sums all of its runs on this crystal, with any search of magnetic orders. A method with structure_from starts from that ground state, whose runs its time leaves out, and so does one with relaxed_again_from, which then relaxes the crystal by its own method. Runs on elements and free atoms, which many crystals share, are mostly left out too. Machines differ, so like runs' times can differ severalfold. K-points are counted before symmetry."], "notes_on_several_methods": [{"methods": ["B3LYP, from the polycrystal's moduli", "PBE0, from the polycrystal's moduli", "r²SCAN0, from the polycrystal's moduli", "r²SCANh, from the polycrystal's moduli"], "note": "With unscreened exchange a metal's shear constants may be further off."}, {"methods": ["B3LYP, from the polycrystal's moduli", "HSE06+D3, from the polycrystal's moduli", "HSE06, from the polycrystal's moduli", "HSEsol, from the polycrystal's moduli", "PBE0, from the polycrystal's moduli", "r²SCAN0, from the polycrystal's moduli", "r²SCANh, from the polycrystal's moduli"], "note": "Those differ slightly, which adds to the error of any difference between the runs, and can by itself fail a check."}], "caution": "Some of these results are doubtful; see the notes after them.", "calculated": {"the local density approximation": [{"method": "LDA, from the elastic constants", "program": "our DFT code", "structure_from": "LDA", "calculation": "Christoffel's equation for sound", "values": {"longitudinal speed of sound": 4.6, "transverse speed of sound": 2.53, "Debye temperature": 307}, "vCPU_hours": 0.72, "longest_run": "Our DFT code, LDA relaxation in a fixed cell for the elastic constants (8 atoms, 1,694 k-points, 4 steps): 62 s on 16 vCPUs (Intel Xeon)"}], "GGAs": [{"method": "AM05, from the elastic constants", "program": "VASP 6.6.1", "structure_from": "AM05", "calculation": "Christoffel's equation for sound", "values": {"longitudinal speed of sound": 4.51, "transverse speed of sound": 2.5, "Debye temperature": 299}}, {"method": "BLYP, from the elastic constants", "program": "our DFT code", "structure_from": "BLYP", "calculation": "Christoffel's equation for sound", "values": {"longitudinal speed of sound": 3.94, "transverse speed of sound": 2.05, "Debye temperature": 240}, "vCPU_hours": 0.6, "longest_run": "Our DFT code, BLYP relaxation in a fixed cell for the elastic constants (8 atoms, 1,573 k-points, 4 steps): 59 s on 16 vCPUs (Intel Xeon)"}, {"method": "PBE, from the elastic constants", "program": "our DFT code", "structure_from": "PBE", "calculation": "Christoffel's equation for sound", "values": {"longitudinal speed of sound": 4.37, "transverse speed of sound": 2.39, "Debye temperature": 283}, "vCPU_hours": 0.45, "longest_run": "Our DFT code, PBE relaxation in a fixed cell for the elastic constants (8 atoms, 1,694 k-points, 4 steps): 48 s on 16 vCPUs (Intel Xeon)"}, {"method": "PBEsol, from the elastic constants", "program": "our DFT code", "structure_from": "PBEsol", "calculation": "Christoffel's equation for sound", "values": {"longitudinal speed of sound": 4.51, "transverse speed of sound": 2.48, "Debye temperature": 297}, "vCPU_hours": 0.55, "longest_run": "Our DFT code, PBEsol relaxation in a fixed cell for the elastic constants (8 atoms, 1,694 k-points, 4 steps): 58 s on 16 vCPUs (Intel Xeon)"}, {"method": "revPBE, from the elastic constants", "program": "our DFT code", "structure_from": "revPBE", "calculation": "Christoffel's equation for sound", "values": {"longitudinal speed of sound": 4.3, "transverse speed of sound": 2.36, "Debye temperature": 276}, "vCPU_hours": 0.51, "longest_run": "Our DFT code, revPBE relaxation in a fixed cell for the elastic constants (8 atoms, 1,573 k-points, 3 steps): 55 s on 16 vCPUs (Intel Xeon)"}, {"method": "RPBE, from the elastic constants", "program": "our DFT code", "structure_from": "RPBE", "calculation": "Christoffel's equation for sound", "values": {"longitudinal speed of sound": 4.28, "transverse speed of sound": 2.35, "Debye temperature": 274}, "vCPU_hours": 0.53, "longest_run": "Our DFT code, RPBE relaxation in a fixed cell for the elastic constants (8 atoms, 1,573 k-points, 4 steps): 71 s on 16 vCPUs (Intel Xeon)"}], "GGAs with dispersion forces": [{"method": "BEEF-vdW, from the elastic constants", "program": "VASP 6.6.1", "structure_from": "BEEF-vdW", "calculation": "Christoffel's equation for sound", "values": {"longitudinal speed of sound": 4.37, "transverse speed of sound": 2.36, "Debye temperature": 278}}, {"method": "optB86b-vdW, from the elastic constants", "program": "VASP 6.6.1", "structure_from": "optB86b-vdW", "calculation": "Christoffel's equation for sound", "values": {"longitudinal speed of sound": 4.4, "transverse speed of sound": 2.4, "Debye temperature": 287}}, {"method": "optB88-vdW, from the elastic constants", "program": "VASP 6.6.1", "structure_from": "optB88-vdW", "calculation": "Christoffel's equation for sound", "values": {"longitudinal speed of sound": 4.26, "transverse speed of sound": 2.28, "Debye temperature": 272}}, {"method": "PBE+D3, from the elastic constants", "program": "our DFT code", "structure_from": "PBE+D3", "calculation": "Christoffel's equation for sound", "values": {"longitudinal speed of sound": 4.62, "transverse speed of sound": 2.6, "Debye temperature": 313}, "vCPU_hours": 0.58, "longest_run": "Our DFT code, PBE+D3 relaxation in a fixed cell for the elastic constants (8 atoms, 1,694 k-points, 4 steps): 54 s on 16 vCPUs (Intel Xeon)"}, {"method": "rev-vdW-DF2, from the elastic constants", "program": "VASP 6.6.1", "structure_from": "rev-vdW-DF2", "calculation": "Christoffel's equation for sound", "values": {"longitudinal speed of sound": 4.34, "transverse speed of sound": 2.35, "Debye temperature": 281}}, {"method": "revPBE+D3, from the elastic constants", "program": "our DFT code", "structure_from": "revPBE+D3", "calculation": "Christoffel's equation for sound", "values": {"longitudinal speed of sound": 4.74, "transverse speed of sound": 2.73, "Debye temperature": 331}, "vCPU_hours": 0.3, "longest_run": "Our DFT code, revPBE+D3 relaxation in a fixed cell for the elastic constants (8 atoms, 1,694 k-points, 4 steps): 31 s on 16 vCPUs (AMD EPYC)"}, {"method": "rVV10, from the elastic constants", "program": "VASP 6.6.1", "structure_from": "rVV10", "calculation": "Christoffel's equation for sound", "values": {"longitudinal speed of sound": 4.35, "transverse speed of sound": 2.34, "Debye temperature": 278}}, {"method": "vdW-DF-cx, from the elastic constants", "program": "VASP 6.6.1", "structure_from": "vdW-DF-cx", "calculation": "Christoffel's equation for sound", "values": {"longitudinal speed of sound": 4.43, "transverse speed of sound": 2.44, "Debye temperature": 291}}, {"method": "vdW-DF2, from the elastic constants", "program": "VASP 6.6.1", "structure_from": "vdW-DF2", "calculation": "Christoffel's equation for sound", "values": {"longitudinal speed of sound": 3.87, "transverse speed of sound": 1.99, "Debye temperature": 234}}, {"method": "vdW-DF3-opt2, from the elastic constants", "program": "VASP 6.6.1", "structure_from": "vdW-DF3-opt2", "calculation": "Christoffel's equation for sound", "values": {"longitudinal speed of sound": 4.35, "transverse speed of sound": 2.35, "Debye temperature": 282}}], "meta-GGAs": [{"method": "LAK, from the elastic constants", "program": "VASP 6.6.1", "structure_from": "LAK", "calculation": "Christoffel's equation for sound", "values": {"longitudinal speed of sound": 4.69, "transverse speed of sound": 2.68, "Debye temperature": 317}}, {"method": "MS2, from the elastic constants", "program": "VASP 6.6.1", "structure_from": "MS2", "calculation": "Christoffel's equation for sound", "values": {"longitudinal speed of sound": 4.55, "transverse speed of sound": 2.5, "Debye temperature": 299}}, {"method": "OFR2, from the elastic constants", "program": "VASP 6.6.1", "structure_from": "OFR2", "calculation": "Christoffel's equation for sound", "values": {"longitudinal speed of sound": 4.7, "transverse speed of sound": 2.65, "Debye temperature": 319}}, {"method": "revTPSS, from the elastic constants", "program": "VASP 6.6.1", "structure_from": "revTPSS", "calculation": "Christoffel's equation for sound", "values": {"longitudinal speed of sound": 4.57, "transverse speed of sound": 2.55, "Debye temperature": 304}}, {"method": "r²SCAN+D3, from the elastic constants", "program": "our DFT code", "structure_from": "r²SCAN+D3", "calculation": "Christoffel's equation for sound", "values": {"longitudinal speed of sound": 4.82, "transverse speed of sound": 2.76, "Debye temperature": 331}, "vCPU_hours": 0.88, "longest_run": "Our DFT code, r²SCAN+D3 relaxation in a fixed cell for the elastic constants (8 atoms, 1,694 k-points, 4 steps): 95 s on 16 vCPUs (Intel Xeon)"}, {"method": "r²SCAN+D4, from the elastic constants", "program": "our DFT code", "structure_from": "r²SCAN+D4", "calculation": "Christoffel's equation for sound", "values": {"longitudinal speed of sound": 4.74, "transverse speed of sound": 2.7, "Debye temperature": 322}, "vCPU_hours": 1.6, "longest_run": "Our DFT code, r²SCAN+D4 relaxation in a fixed cell for the elastic constants (8 atoms, 1,694 k-points, 4 steps): 3.2 min on 16 vCPUs (Intel Xeon)"}, {"method": "r²SCAN+rVV10, from the elastic constants", "program": "our DFT code", "structure_from": "r²SCAN+rVV10", "calculation": "Christoffel's equation for sound", "values": {"longitudinal speed of sound": 4.75, "transverse speed of sound": 2.7, "Debye temperature": 322}, "vCPU_hours": 0.95, "longest_run": "Our DFT code, r²SCAN+rVV10 relaxation in a fixed cell for the elastic constants (8 atoms, 1,694 k-points, 4 steps): 2.2 min on 16 vCPUs (Intel Xeon)"}, {"method": "r²SCAN, from the elastic constants", "program": "our DFT code", "structure_from": "r²SCAN", "calculation": "Christoffel's equation for sound", "values": {"longitudinal speed of sound": 4.71, "transverse speed of sound": 2.67, "Debye temperature": 318}, "vCPU_hours": 1.2, "longest_run": "Our DFT code, r²SCAN relaxation in a fixed cell for the elastic constants (8 atoms, 1,694 k-points, 4 steps): 3.3 min on 16 vCPUs (Intel Xeon)"}, {"method": "r²SCAN, from the elastic constants", "program": "VASP 6.6.1", "structure_from": "r²SCAN", "calculation": "Christoffel's equation for sound", "values": {"longitudinal speed of sound": 4.71, "transverse speed of sound": 2.66, "Debye temperature": 318}}, {"method": "SCAN, from the elastic constants", "program": "VASP 6.6.1", "structure_from": "SCAN", "calculation": "Christoffel's equation for sound", "values": {"longitudinal speed of sound": 4.58, "transverse speed of sound": 2.5, "Debye temperature": 301}}], "hybrid functionals": [{"method": "B3LYP, from the polycrystal's moduli", "program": "our DFT code", "structure_from": "B3LYP", "calculation": "small strains in a hybrid", "notes": ["Our DFT code strained the relaxed crystal in B3LYP. Its stresses are corrected for a coarse k-mesh by runs of r²SCAN."], "caution": "Some of these results are doubtful; see the notes after them.", "values": {"Debye temperature": 281}, "vCPU_hours": 4.3, "longest_run": "Our DFT code, B3LYP relaxation in a fixed cell for the elastic constants (8 atoms, 80 k-points, 4 steps): 4.7 min on 16 vCPUs (Intel Xeon)", "notes_on_the_results": {"notes": ["With 150 k-points on the coarse mesh in place of 80, the bulk and shear moduli are 37.5 and 13.1 GPa, and single strains' stiffnesses move by up to 36%."]}}, {"method": "HSE06+D3, from the polycrystal's moduli", "program": "our DFT code", "structure_from": "HSE06+D3", "calculation": "small strains in HSE06", "notes": ["Our DFT code strained the relaxed crystal in HSE06+D3. Its stresses are corrected for a coarse k-mesh by runs of r²SCAN+rVV10."], "caution": "Some of these results are doubtful; see the notes after them.", "values": {"Debye temperature": 349}, "vCPU_hours": 3.8, "longest_run": "Our DFT code, HSE06+D3 relaxation in a fixed cell for the elastic constants (8 atoms, 80 k-points, 4 steps): 2.5 min on 16 vCPUs (Intel Xeon)", "notes_on_the_results": {"notes": ["With 150 k-points on the coarse mesh in place of 80, the bulk and shear moduli are 48.6 and 28.8 GPa, and single strains' stiffnesses move by up to 10%."]}}, {"method": "HSE06, from the polycrystal's moduli", "program": "our DFT code", "structure_from": "HSE06", "calculation": "small strains in HSE06", "notes": ["Our DFT code strained the relaxed crystal in HSE06. Its stresses are corrected for a coarse k-mesh by runs of r²SCAN."], "caution": "Some of these results are doubtful; see the notes after them.", "values": {"Debye temperature": 312}, "vCPU_hours": 4.1, "longest_run": "Our DFT code, HSE06 relaxation in a fixed cell for the elastic constants (8 atoms, 80 k-points, 2 steps): 3.1 min on 16 vCPUs (AMD EPYC)", "notes_on_the_results": {"notes": ["With 150 k-points on the coarse mesh in place of 80, the bulk and shear moduli are 41.0 and 21.3 GPa, and single strains' stiffnesses move by up to 21%."]}}, {"method": "HSEsol, from the polycrystal's moduli", "program": "our DFT code", "structure_from": "HSEsol", "calculation": "small strains in a hybrid", "notes": ["Our DFT code strained the relaxed crystal in HSEsol. Its stresses are corrected for a coarse k-mesh by runs of r²SCAN."], "caution": "Some of these results are doubtful; see the notes after them.", "values": {"Debye temperature": 321}, "vCPU_hours": 4.3, "longest_run": "Our DFT code, HSEsol single point for the elastic constants (8 atoms, 150 k-points): 2.9 min on 16 vCPUs (Intel Xeon)", "notes_on_the_results": {"notes": ["With 150 k-points on the coarse mesh in place of 80, the bulk and shear moduli are 43.7 and 23.2 GPa, and single strains' stiffnesses move by up to 17%."]}}, {"method": "PBE0, from the polycrystal's moduli", "program": "our DFT code", "structure_from": "PBE0", "calculation": "small strains in a hybrid", "notes": ["Our DFT code strained the relaxed crystal in PBE0. Its stresses are corrected for a coarse k-mesh by runs of r²SCAN."], "caution": "Some of these results are doubtful; see the notes after them.", "values": {"Debye temperature": 303}, "vCPU_hours": 4.5, "longest_run": "Our DFT code, PBE0 relaxation in a fixed cell for the elastic constants (8 atoms, 80 k-points, 4 steps): 2.5 min on 16 vCPUs (Intel Xeon)", "notes_on_the_results": {"notes": ["With 150 k-points on the coarse mesh in place of 80, the bulk and shear moduli are 42.5 and 17.5 GPa, and single strains' stiffnesses move by up to 40%."]}}, {"method": "r²SCAN0, from the polycrystal's moduli", "program": "our DFT code", "structure_from": "r²SCAN0", "calculation": "small strains in a hybrid", "notes": ["Our DFT code strained the relaxed crystal in r²SCAN0. Its stresses are corrected for a coarse k-mesh by runs of r²SCAN."], "caution": "Some of these results are doubtful; see the notes after them.", "values": {"Debye temperature": 316}, "vCPU_hours": 4.0, "longest_run": "Our DFT code, r²SCAN0 relaxation in a fixed cell for the elastic constants (8 atoms, 80 k-points, 3 steps): 2.6 min on 16 vCPUs (Intel Xeon)", "notes_on_the_results": {"notes": ["With 150 k-points on the coarse mesh in place of 80, the bulk and shear moduli are 45.8 and 19.3 GPa, and single strains' stiffnesses move by up to 46%."]}}, {"method": "r²SCANh, from the polycrystal's moduli", "program": "our DFT code", "structure_from": "r²SCANh", "calculation": "small strains in a hybrid", "notes": ["Our DFT code strained the relaxed crystal in r²SCANh. Its stresses are corrected for a coarse k-mesh by runs of r²SCAN."], "caution": "Some of these results are doubtful; see the notes after them.", "values": {"Debye temperature": 318}, "vCPU_hours": 5.2, "longest_run": "Our DFT code, r²SCANh relaxation in a fixed cell for the elastic constants (8 atoms, 80 k-points, 4 steps): 4.1 min on 16 vCPUs (Intel Xeon)", "notes_on_the_results": {"notes": ["With 150 k-points on the coarse mesh in place of 80, the bulk and shear moduli are 45.2 and 23.4 GPa, and single strains' stiffnesses move by up to 19%."]}}]}, "notes_on_the_results": {"notes_on_several_methods": [{"methods": ["B3LYP, from the polycrystal's moduli", "HSE06+D3, from the polycrystal's moduli", "HSE06, from the polycrystal's moduli", "HSEsol, from the polycrystal's moduli", "PBE0, from the polycrystal's moduli", "r²SCAN0, from the polycrystal's moduli", "r²SCANh, from the polycrystal's moduli"], "note": "r²SCAN has next to no gap there, so that correction is rough."}]}}